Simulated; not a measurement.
{"formula": "Al4CON2", "space_group": "I-42m", "property": "refractive index and optical absorption", "method": {"name": "r²SCAN by independent particles, moved to HSE06's gap, without excitons, local fields, phonons or spin–orbit coupling", "program": "dft", "known_error": "In our tests on 54 crystals with direct gaps over 1.2 eV, it missed the refractive index measured below the gap by 3% on average, while Abbe numbers were about a quarter too high, and absorption near the edge was often only half the measured."}, "notes": ["The onsets share the error of HSE06's gap. In our tests on 150 semiconductors to which it gave 1 to 4 eV, HSE06 missed the measured gap by 0.3 eV on average, and was up to about 1 eV too narrow in ionic ones.", "Coordinates of k are in the reciprocal axes of the conventional cell.", "The remaining notes are on the crystal's structure and ground state.", "The gap in r²SCAN is typically 20 to 30% too narrow, by our tests."], "structure": {"cell": {"a": 4.391, "c": 8.96}, "sites": [["Al", "8i", 0.2441, 0.2441, 0.1277], ["C", "2a", 0, 0, 0], ["O", "2b", 0, 0, 0.5], ["N", "4d", 0, 0.5, 0.25]], "relaxed_in": "r²SCAN", "starting_structure": "a calculated one from the Alexandria database"}, "values": {"refractive_index_at_long_wavelengths": 2.11, "electronic_permittivity": 4.44, "refractive_index_at_589_nm": 2.16, "refractive_index_at_589_nm_by_polarisation": {"across c": 2.17, "along c": 2.16}, "birefringence_at_long_wavelengths": 0.011, "birefringence_at_589_nm": 0.012, "abbe_number": 28, "onset_of_direct_absorption_at_1_per_μm_eV": 4.22, "onset_above_band_gap_eV": 1.2, "onset_of_direct_absorption_at_10_per_μm_eV": 4.68, "direct_absorption_at_589_nm_per_μm": 0, "efficiency_of_an_ideal_solar_cell_0.5_μm_thick_by_direct_absorption_percent": 0.0}, "ground_state": {"method": "r²SCAN", "program": "dft", "energy_above_hull_meV_per_atom": 72, "magnetic_order": "none"}, "notes_on_the_results": {"notes": ["Every transition is moved up by 0.56 eV, which makes the least direct gap 3.59 eV, as in HSE06. The band gap in HSE06 is 3.02 eV, and without phonons nothing is absorbed between the two.", "The transition across r²SCAN's least direct gap, at the zone-boundary point k = (0, 0, 1), is weak: its Kane energy 2|p|²/m is 0.12 eV, as a mean over polarisations (0.18 across c and 0.00 along c). That is summed over the 2 transitions within about 0.03 eV of the lowest. The first transition at that point whose mean Kane energy is 1 eV or more lies 0.61 eV higher.", "Direct absorption that is under 1 per μm, but can still matter in a thick piece, begins at the least direct gap of 3.59 eV.", "Some polarisation reaches 1 per μm at 4.22 eV, and at 4.31 eV all of them do, a spread of 0.09 eV. By axis, it is first reached at 4.22 eV across c and 4.31 eV along c.", "Up to 11 eV, the mean ε₂, smoothed, has a peak of 5.9 at 7.1 eV.", "Sunlight (AM1.5G) offers 1.8 mA/cm² above the band gap of 3.02 eV, of which a film 500 nm thick on a mirror, with no reflection at its front, absorbs 0.0 by direct transitions. With only the radiative loss of a perfect absorber with that gap, a film's efficiency would be 0.0%. With so indirect a gap a real film also absorbs with a phonon's help, as silicon does, and could be far more efficient."]}, "run_times": {"this_property": ["HSE06 single point with band energies (8 atoms, 147 k-points, bands at 3 k-points): 8 s on 16 vCPUs (AMD EPYC).", "r²SCAN single point with independent-particle optics, 2 runs (8 atoms, 200 k-points): 6 s (1 k-point for the optics, 13 empty bands) and 22 s (22 empty bands) on 4 vCPUs (AMD EPYC).", "Together these used 4.0 vCPU-minutes."]}}